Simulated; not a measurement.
{"formula": "Au2(SeO3)2(SeO4)", "space_group": "Cmc2_1", "property": "point defect", "of": {"defect": "interstitial Au"}, "method": {"name": "DD-RSH-CAM supercell at one k-point, with the atoms held where r²SCAN+rVV10 left them after a search in PBEsol, and corrected for its size", "program": "VASP 6.6.1, with our DFT code for the band gap and the permittivities, and pydefect 0.10.1 for the correction", "known_error": "This sort of defect wasn't checked systematically, but donors' levels deeper than 0.1 eV were 0.4 eV from measured ones on average, and anion vacancies' 0.2 eV."}, "notes": ["Charges from +3 to −1 were calculated, in a supercell of 90 atoms whose images lie 10.4 Å apart. There, at one mean-value k-point, away from Γ, VASP relaxed twelve defect structures with PBEsol, and then, with r²SCAN+rVV10, the best at each charge that the defect held. A relaxation stops, often at its first step in the second functional, once it is predicted to gain under 4 meV more in the first or 8 meV in the second, and that gain is counted. One that runs out of steps may have up to 50 meV left. The size correction (after Kumagai and Oba) uses a static permittivity of 4.3 to 8.4 by axis.", "Where Au has a partly filled d or f shell, its levels are less sure, since its structures and spins come from semilocal functionals, and a hybrid too can misplace such a shell.", "Each charge's spin was chosen at a k-point that splits degenerate levels, and in PBEsol unless another came close there, so a higher one may be the true one. Only its likeliest places were calculated, so a lower one may have been missed. Only the nearest neighbours are listed, so longer bonds may be left out.", "The remaining notes are on the crystal's structure and ground state.", "In our tests on compounds of Rh, Ir, Pd, Pt or Au with oxygen or a halogen, the gap in r²SCAN+rVV10 was typically 30 to 50% narrower than HSE06's, which may itself be too wide."], "caution": "Some of these results are doubtful; see the notes after them.", "structure": {"cell": {"a": 16.738, "b": 6.293, "c": 8.269}, "sites": [["Au", "8b", 0.1597, 0.0324, 0], ["Se", "4a", 0, 0.1351, 0.6558], ["Se", "8b", 0.1605, 0.4587, 0.3785], ["O", "4a", 0, 0.2349, 0.476], ["O", "4a", 0, 0.2897, 0.8111], ["O", "8b", 0.0793, 0.0362, 0.1783], ["O", "8b", 0.1533, 0.3461, 0.0219], ["O", "8b", 0.1698, 0.2776, 0.535], ["O", "8b", 0.2402, 0.0287, 0.8212]], "relaxed_in": "r²SCAN+rVV10", "starting_structure": "a measured one from the Crystallography Open Database"}, "values": {"host_band_gap_eV": 3.99, "stable_charges": [2, 1, 0], "further_charges_may_be_stable": true, "transition_levels": [{"charges": "+2/+1", "above_valence_band_eV": 1.2, "below_conduction_band_eV": 2.79}, {"charges": "+1/0", "above_valence_band_eV": null, "below_conduction_band_eV": null}]}, "ground_state": {"method": "r²SCAN+rVV10", "program": "our DFT code", "energy_above_hull_meV_per_atom": 8, "magnetic_order": "none"}, "notes_on_the_results": {"notes": ["VASP then ran DD-RSH-CAM on three of the defect's structures and on the perfect cell, with the atoms held. Those are the states that were stable in r²SCAN or might become so, with any other spin that lay lowest in PBEsol but that neither of the two could hold, and the hybrid hasn't tested any other charge. The valence-band top is the perfect cell's highest level, moved by r²SCAN's step from its k-point to the true top, and the gap of 4.0 eV is DD-RSH-CAM's by our DFT code. These values leave out spin–orbit coupling, which widens the ground state's gap by 0.08 eV. DD-RSH-CAM's share of exact exchange falls from 100% at short range to 23% at long range, which is the inverse of the crystal's electronic permittivity, and is half way between at 0.4 Å. Where a band edge is made of d levels whose shell isn't full, DD-RSH-CAM's gap can be far too wide: by 1 to 3 eV in the monoxides from MnO to NiO (Liu et al., 2020, J. Phys.: Condens. Matter 32, 015502). In our tests it is 0.7 eV too wide in TiO₂, whose shell is empty, and in LiCoO₂, whose cobalt has no moment, it is 6.5 eV where HSE06 gives 4.2.", "As the Fermi level rises through the gap, the defect's charge goes from +2 to +1, then 0. (+2/+1) lies 1.20 eV above the valence-band top and 2.79 eV below the conduction-band bottom. (+1/0) isn't settled: at a charge of 0, its electron might trap itself in so polar a crystal, and no distortion that would trap it was calculated. It isn't known whether the defect can turn negative.", "Counting from the valence-band top, the study from r²SCAN+rVV10's energies, in HSE06's gap of 2.7 eV, has (+2/+1) at 0.61 eV; (+1/0) not settled. That puts (+2/+1) 2.06 eV below HSE06's conduction-band bottom.", "At a charge of +1, it has 2 O at 2.10 to 2.15 Å. At a charge of +2, with one unpaired electron and 67% of the atoms' spin on one Au, it has 3 O at 2.07 to 2.48 Å.", "At a charge of +3, DD-RSH-CAM leaves a force of 1.4 eV/Å, net of any in the perfect cell, on an atom of a localised state that misses being stable by 0.15 eV, so that state might gain up to some tenths of an eV by relaxing."]}, "run_times": {"this_property": ["Our DFT code, r²SCAN DFPT permittivity and Born charges with their ground state (30 atoms, 48 k-points, further k-points of its own for the field's response): 4.3 min on 16 vCPUs (AMD EPYC).", "Our DFT code, RPA@r²SCAN dielectric matrix at one q-point with its ground state (30 atoms, 3 k-points, 1,817 empty bands, 150 eV screening cutoff): 81 s on 16 vCPUs (AMD EPYC).", "Our DFT code, DD-RSH-CAM single point (30 atoms, 48 k-points): 3.3 min on 32 vCPUs (AMD EPYC).", "Our DFT code, r²SCAN single point (30 atoms, 24 k-points): 29 s on 4 vCPUs (AMD EPYC).", "Our DFT code, r²SCAN single point (30 atoms, 96 k-points): 18 s on 16 vCPUs (AMD EPYC).", "Our DFT code, r²SCAN single point with band energies (30 atoms, 24 k-points, bands at 49 k-points): 26 s on 16 vCPUs (AMD EPYC).", "Our DFT code, r²SCAN single point with band energies, 2 runs (30 atoms): 30 s (24 k-points, bands at 8 k-points) and 31 s (48 k-points, bands at 4 k-points) on 4 vCPUs.", "Our DFT code, HSE06 single point (30 atoms, 48 k-points): 2.3 min on 32 vCPUs (AMD EPYC).", "Our DFT code, r²SCAN DFPT Γ-point phonons, permittivity and Born charges with their ground state (30 atoms, 48 k-points, further k-points of its own for the field's response): 12 s on one H100 GPU.", "pydefect, finite-size charge corrections, 17 runs: 2 to 3 s each on 4 vCPUs, summing to 39 s.", "Its runs, timed or not, include those on the perfect crystal, and the semilocal search for the defect's structures."]}}